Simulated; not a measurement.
{"material": "amorphous Nb₄₈Hf₂₆Y₂₀Zr₆ oxide", "nominal_atomic_percent": {"Hf": 8.28, "Nb": 15.29, "O": 68.15, "Y": 6.37, "Zr": 1.91}, "how_its_cells_were_made": "The learned potential PET-MAD-S 1.6 cooled 6 melts of about 102 atoms (starting temperature 3600 to 4500 K) at 79 to 99 K/ps, with its pressure corrected to DFT's, to 45% of their starting temperature, and then to 300 K in a few ps. VASP, in r²SCAN+rVV10 without spin, then relaxed each glass's atoms and volume at 0 K. Springs kept the hot anions from pairing. So fast a quench leaves more disorder than a real glass has, and the composition may really crystallise or unmix.", "cells": 6, "density": {"method": "The volume that VASP's r²SCAN+rVV10 gave after the learned potential's quench.", "known_error": "It was 4% from the measured density (root mean square) in 45 oxide glasses and dense films.", "g_per_cm3": 5.92}, "thermal_conductivity": {"method": "Calculated by the harmonic theory of Allen and Feldman, in r²SCAN+rVV10 without spin, by our plane-wave PAW DFT code. That relaxed each cell's atoms again at its volume, to 0.003 eV/Å, and found its force constants by perturbation theory, at 500 eV and Γ. They were interpolated to 4×4×4 wavevectors, with the long-ranged forces of the Born charges. A mode's diffusivity sums its couplings to the others by the heat flux, and we gave that sum's delta function a Gaussian's standard deviation of 1 to 1.1 meV, which is four spacings of the lower half of the modes. The modes have Bose–Einstein statistics, and the structure is frozen at every temperature. Anharmonicity, the long free paths of sound waves, any electrons' heat and a film's interfaces are left out.", "known_error": "It usually reads low, and it failed its check on films. For about 55 bulk oxide glasses at room temperature, it gave a median 0.8 of the measured value, and 0.65 to 1.1 for eight in ten. About a quarter of those were measured as diffusivities, which we multiplied by our own heat capacities. For 19 oxide and nitride films the median was 0.8 too, but that range was 0.5 to 1.6, and it predicted the changes between one laboratory's films no better than assuming none. In–Zn and In–Ga–Zn oxides read 0.45 to 0.75, and no oxide of Hf or Zr could be checked. Other temperatures are nearly unchecked, and the cold values can be much lower still, as Si₃N₄'s was at 100 K.", "numerical_tests": "In tests on three to fourteen oxide cells each, other k-points, a higher cutoff or HSE06 moved the value at 300 K by under 2%. Twice the atoms moved Al₂O₃'s by 2%, and SiO₂'s by −1 ± 8%. VASP's force constants, with our own sum, agreed within 3% in two cells.", "cautions": ["Some of these results are doubtful; see the notes after them."], "at_300_k_w_per_m_k": 0.815, "its_standard_error_over_the_cells": 0.01, "by_cell_at_300_k_w_per_m_k": {"1": 0.849, "2": 0.824, "3": 0.785, "4": 0.777, "5": 0.824, "6": 0.829}, "thermal_diffusivity_at_300_k_mm2_per_s": 0.347, "by_temperature_w_per_m_k": {"100 K": 0.416, "150 K": 0.567, "200 K": 0.677, "250 K": 0.757, "300 K": 0.815, "400 K": 0.889, "500 K": 0.931, "600 K": 0.957}, "notes_on_the_results": {"cautions": ["In cells 1, 4 and 6, some interpolated modes away from Γ are imaginary, and are left out."]}}, "minimum_thermal_conductivity": {"method": "Cahill and Pohl's formula, for comparison, with the speeds of sound from Voigt's averages of VASP's r²SCAN+rVV10 elastic constants. For those a learned potential proposed how the ions follow a strain.", "known_error": "For about 75 oxides and nitrides, the value at 300 K was a median 1.0 times the measured one, and 0.7 to 1.6 for eight in ten. Such cells' Young's moduli average about a fifth under the measured ones, so the speeds are probably a tenth low.", "longitudinal_and_transverse_speeds_km_per_s": [4.82, 2.45], "at_300_k_w_per_m_k": 0.87, "at_high_temperature_w_per_m_k": 0.97}, "thermodynamics": {"method": "Our harmonic sums over the same r²SCAN+rVV10 modes of our DFT code, at constant volume.", "known_error": "They weren't checked against measurements. They leave out anharmonicity, expansion, the glass transition and the configurational entropy.", "heat_capacity_j_per_g_k": {"100 K": 0.167, "150 K": 0.25, "200 K": 0.314, "250 K": 0.362, "300 K": 0.397, "400 K": 0.443, "500 K": 0.469, "600 K": 0.485}, "vibrational_entropy_at_300_k_j_per_k_and_mole_of_atoms": 20.0, "zero_point_energy_mev_per_atom": 69.0}, "vibrations": {"method": "Our sums over the same harmonic r²SCAN+rVV10 modes and Allen–Feldman diffusivities of our DFT code, with the cells pooled. A participation ratio is 1 where all atoms share a mode's energy equally.", "known_error": "They weren't checked against measurements. In four cells of various glasses, VASP's wavenumbers agreed within about 5 cm⁻¹ (root mean square). So small a cell describes the lowest band poorly, and overstates a localised mode's participation ratio.", "columns": ["per cent of the modes", "their mean diffusivity in mm²/s", "per cent of the conductivity at 300 K", "their mean participation ratio at Γ", "per cent of the infrared intensity at Γ, by the Born charges of every cell"], "by_wavenumber_per_cm": {"0 to 50": [2.0, 0.921, 7.1, 0.21, 0.2], "50 to 100": [7.1, 0.527, 14.1, 0.26, 1.0], "100 to 150": [9.4, 0.421, 14.6, 0.32, 1.9], "150 to 200": [9.3, 0.362, 12.2, 0.38, 4.1], "200 to 250": [9.0, 0.31, 9.7, 0.42, 6.3], "250 to 300": [8.6, 0.298, 8.5, 0.41, 8.3], "300 to 350": [7.6, 0.283, 6.8, 0.39, 9.2], "350 to 400": [7.1, 0.272, 5.7, 0.36, 9.7], "400 to 450": [6.6, 0.261, 4.7, 0.31, 8.3], "450 to 500": [5.8, 0.239, 3.5, 0.27, 8.1], "500 to 550": [4.9, 0.255, 2.9, 0.24, 8.8], "550 to 600": [4.5, 0.269, 2.6, 0.23, 8.9], "600 to 650": [4.3, 0.284, 2.3, 0.24, 6.4], "650 to 700": [3.4, 0.322, 1.9, 0.26, 6.4], "700 to 750": [2.6, 0.341, 1.4, 0.26, 4.3], "750 to 800": [2.6, 0.301, 1.1, 0.22, 2.6], "800 to 850": [2.2, 0.242, 0.6, 0.17, 2.4], "850 to 900": [1.8, 0.155, 0.3, 0.1, 1.6], "900 to 950": [1.1, 0.105, 0.1, 0.05, 1.1], "950 to 1000": [0.2, 0.067, 0.0, 0.05, 0.3]}}, "dielectric_response": {"method": "Perturbation theory in r²SCAN+rVV10 by our DFT code, on a shifted 2×2×2 mesh, with the ions' part from the harmonic modes at Γ. One soft mode can dominate that part in a cell, so these are medians over every cell.", "known_error": "These weren't themselves checked against measurements. In 356 oxide cells both constants were a median 2% above those of a method in VASP, whose static constant erred by about 25% against measured oxides. That one was 1.6 to 1.8 times too high for five of nine films with much La or Zr, and only 0.4 to 0.6 of the four highest measured constants, those of Nb₂O₅, SrTa₂O₆, LaLuO₃ and a bismuth borate.", "electronic_dielectric_constant": 4.49, "static_dielectric_constant": 22.7, "mean_born_charges_e": {"Hf": 5.19, "Nb": 5.72, "O": -2.45, "Y": 4.17, "Zr": 5.26}}, "run_times": ["r²SCAN+rVV10 relaxation, perturbation theory with a field and Allen–Feldman sums in our DFT code, 6 runs (100 to 104 atoms): 634 to 855 s each on 16 vCPUs (AMD EPYC, Intel Xeon)."]}